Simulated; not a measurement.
{"material": "Er₃Si₅ on β-Ga₂O₃(001)", "family": "contacts to zinc oxide and gallium oxide", "design": {"semiconductor": "beta-Ga2O3", "face": "(001)", "contact": "Er3Si5"}, "name": "Er₃Si₅ on β-Ga₂O₃(001)", "semiconductor": "beta-Ga2O3", "semiconductor_face": "(001)", "contact": "Er3Si5", "contact_structure": "AlB₂ type with ordered vacancies", "contact_space_group": "P-62m", "spin": "none, so any magnetic order is left out", "terminating_element": null, "segregated_element": null, "method": "Periodic cells of alternating semiconductor and contact, each with two interfaces and its own orientation of the contact, which takes the strain. The learned potential PET-MAD chose each cell's endings and arrangement. Our DFT code then relaxed all but the semiconductor's middle in r²SCAN (PAW, 480 eV). A barrier joins r²SCAN's Fermi level to the bulk's HSE06 band edges through the electrostatic potential in that middle. It and the interface energy are means of the cell's two interfaces. The interface energy is against the bulk semiconductor and the strained contact, whose strain energy is the learned potential's, at the chemical potentials given, which are in the middle of any range that is left free, and against the pure element for any added atoms. That with no reservoir has each cell at the potentials that favour it least, of those that the two crystals allow. A relaxation has settled once its forces are under 0.12 eV/Å and the next step promises under 0.03 eV, or once they are under 0.35 eV/Å and two steps have gained under 0.03 eV.", "check_against_measurements": {"summary": "This method failed its comparison with measurements on such contacts. Against published electron barriers of 28 contacts on ZnO and β-Ga₂O₃, it was 0.57 eV off (root mean square), and 0.28 eV too low on average. The difference between two contacts was 0.75 eV off, which is worse than the 0.25 eV of predicting none, as it makes barriers vary with the metal far more than measured ones do. Compounds and interface energies are unchecked. That comparison came before the search was made to favour stoichiometric faces, and a rerun of most of its cases was still worse than predicting none. The calculated gaps of ZnO and β-Ga₂O₃ are only 2.50 and 4.19 eV, against a measured 3.35 (as quoted in Allen's thesis, University of Canterbury, 2008) and 4.88 (as quoted by Mock et al., Physical Review B 96, 245205, 2017), so hole barriers are probably too low. So these values are this method's, and aren't known to be a real contact's.", "properties": {}}, "known_limit": "Where our DFT code holds a lanthanide's 4f shell in the core, it uses pslibrary's PAW files with an added f projector. That projector was set by agreement with VASP, so a repeat in VASP isn't wholly independent.", "notes": ["the 4f electrons of Er are held in the core, as for a trivalent atom", "every interface is clean and at 0 K; the search lets the outer 3 to 4 Å of each crystal mix, which for a reactive metal can take up most or all of the contact, as that may be only 11 Å thick", "the search is short and can miss the lowest arrangement, and the barriers have no image lowering or band bending", "the k-mesh is shifted to leave out the zone's centre, so states at a band's very edge aren't sampled; a negative barrier means that the Fermi level lies in the band, and its size is rough", "the learned potential was given Y in place of Er", "in choosing the cells, any more or less O than a stoichiometric face has was priced at whichever end of the semiconductor's range of chemical potentials favours it least"], "caution": "Some of these results are doubtful; see the notes after them.", "electron_barrier_eV": -0.11, "hole_barrier_eV": 4.3, "hse06_band_gap_eV": 4.19, "interface_energy_J_per_m2": -2.4, "interface_energy_with_no_reservoir_J_per_m2": -0.38, "values_are": "means over the cells", "cells_without_a_result": 0, "barrier_standard_error_eV": 0.27, "barrier_standard_error_is": "from the 0.27 eV by which such a contact's cells usually scatter", "chemical_potentials_against_the_elements_eV": {"Ga": -2.61, "O": -1.74, "Er": -0.93, "Si": -0.56}, "cells": [{"contact_face": "(10-10)", "contact_strains_percent": [-0.8, -6.9], "area_angstrom2": 74.5, "formula": "Er27Ga65O107Si41", "electron_barrier_eV": -0.11, "hole_barrier_eV": 4.3, "interface_energy_J_per_m2": -2.4, "k_mesh": [4, 2, 1], "largest_force_eV_per_angstrom": 0.096, "relaxation_settled": true, "thickest_mixed_layer_angstrom": 1.8, "contact_atoms": 68, "contact_atoms_over_3.6_angstrom_from_the_semiconductors": 44, "structure_from_the_learned_potential": {"lattice_angstrom": [[-6.077, 0.0, 0.0], [0.0, -12.256, 0.0], [-1.734, 2.848, 42.545]], "species": ["Si", "Si", "Si", "Si", "Si", "Si", "Er", "Er", "Er", "O", "Si", "O", "Er", "Si", "Er", "Er", "Si", "O", "O", "O", "O", "O", "O", "O", "O", "O", "Ga", "Ga", "O", "Ga", "O", "Ga", "O", "Ga", "Ga", "Ga", "Ga", "O", "O", "O", "O", "O", "O", "O", "O", "Ga", "Ga", "Ga", "Ga", "O", "O", "O", "O", "Ga", "Ga", "Ga", "Ga", "O", "O", "O", "O", "O", "O", "O", "O", "Ga", "Ga", "Ga", "Ga", "O", "O", "O", "O", "Ga", "Ga", "Ga", "Ga", "O", "O", "O", "O", "O", "O", "O", "O", "Ga", "Ga", "Ga", "Ga", "O", "O", "O", "O", "Ga", "Ga", "Ga", "Ga", "O", "O", "O", "O", "O", "O", "O", "O", "Ga", "Ga", "Ga", "Ga", "O", "O", "O", "O", "Ga", "Ga", "Ga", "Ga", "O", "O", "O", "O", "O", "O", "O", "O", "Ga", "Ga", "Ga", "Ga", "O", "O", "O", "O", "Ga", "Ga", "Ga", "Ga", "O", "O", "O", "O", "O", "O", "O", "O", "Ga", "Ga", "Ga", "Ga", "O", "O", "O", "O", "Ga", "Ga", "Ga", "Ga", "O", "O", "O", "O", "O", "O", "O", "O", "Ga", "Ga", "Ga", "Ga", "O", "O", "Ga", "Ga", "O", "Ga", "Ga", "O", "O", "O", "O", "O", "O", "O", "O", "O", "Si", "Si", "Er", "Er", "O", "Er", "Ga", "Si", "Si", "Si", "Si", "Si", "Si", "Er", "Er", "Er", "Er", "Er", "Er", "Si", "Si", "Si", "Si", "Si", "Si", "Er", "Er", "Er", "Si", "Si", "Si", "Si", "Si", "Si", "Si", "Si", "Si", "Er", "Er", "Er", "Er", "Er", "Er", "Si", "Si", "Si", "Si", "Si", "Si", "Er", "Er", "Er", "Si", "Si", "Si"], "cartesian_positions_angstrom": [[-1.428, -12.296, -16.384], [-1.412, -4.158, -16.149], [-1.309, -8.318, -15.63], [-5.327, -0.071, -15.641], [-5.056, -8.358, -15.526], [-5.198, -4.136, -15.214], [-3.146, -6.225, -15.196], [-3.092, -1.979, -15.252], [-3.194, -10.468, -15.238], [-4.464, -12.222, -14.135], [-1.125, -4.716, -13.822], [-1.555, -1.427, -13.56], [-0.075, -7.319, -13.01], [-1.518, -2.79, -12.681], [-5.997, -0.251, -12.401], [-4.636, -4.359, -12.275], [-3.189, -7.094, -12.175], [-2.963, -2.778, -11.851], [-1.814, -8.024, -11.798], [-4.418, -8.162, -11.758], [-0.103, -2.466, -11.754], [-5.962, -5.886, -10.896], [-3.118, -5.959, -10.893], [-1.4, -12.212, -10.773], [-4.623, -12.244, -10.751], [-0.031, -9.93, -10.178], [-1.567, -8.946, -10.166], [-4.556, -8.989, -10.101], [-3.041, -10.004, -10.019], [-3.005, -2.827, -9.974], [-4.559, -3.82, -9.977], [-0.029, -2.826, -9.878], [-1.515, -3.864, -9.821], [-3.009, -11.907, -9.752], [-1.444, -5.757, -9.657], [-6.076, -11.8, -9.452], [-4.586, -5.778, -9.466], [-1.512, -7.563, -8.941], [-3.028, -1.418, -8.854], [-4.554, -7.623, -8.859], [-6.074, -1.442, -8.752], [-3.052, -5.536, -8.204], [-1.51, -11.636, -8.156], [-4.57, -11.623, -8.161], [-6.07, -5.532, -8.164], [-3.037, -7.403, -7.409], [-4.556, -1.235, -7.378], [-0.001, -7.42, -7.397], [-1.518, -1.239, -7.364], [-4.553, -3.202, -7.238], [-0.005, -9.336, -7.258], [-3.033, -9.318, -7.224], [-1.524, -3.19, -7.176], [-3.039, -4.205, -6.825], [-1.524, -10.311, -6.82], [-4.552, -10.303, -6.82], [-0.0, -4.182, -6.804], [-4.558, -7.058, -6.288], [-3.042, -0.904, -6.273], [-1.519, -7.059, -6.298], [0.005, -0.898, -6.256], [-4.558, -10.753, -5.066], [-3.041, -4.651, -5.069], [-1.52, -10.759, -5.065], [0.002, -4.65, -5.06], [-4.557, -7.505, -4.484], [-3.038, -1.377, -4.484], [-1.519, -7.505, -4.484], [0.0, -1.377, -4.484], [-4.557, -2.371, -4.196], [-3.038, -8.498, -4.196], [-1.519, -2.371, -4.196], [0.0, -8.498, -4.196], [-4.557, -4.28, -3.866], [-3.038, -10.408, -3.866], [-1.519, -4.28, -3.866], [0.0, -10.408, -3.866], [-4.557, -6.171, -3.178], [-3.038, -0.043, -3.178], [-1.519, -6.171, -3.178], [0.0, -0.043, -3.178], [-4.557, -10.242, -2.462], [-3.038, -4.115, -2.462], [-1.519, -10.242, -2.462], [0.0, -4.115, -2.462], [-4.557, -12.133, -1.775], [-3.038, -6.005, -1.775], [-1.519, -12.133, -1.775], [0.0, -6.005, -1.775], [-4.557, -1.787, -1.445], [-3.038, -7.915, -1.445], [-1.519, -1.787, -1.445], [0.0, -7.915, -1.445], [-4.557, -8.908, -1.156], [-3.038, -2.78, -1.156], [-1.519, -8.908, -1.156], [0.0, -2.78, -1.156], [-4.557, -5.652, -0.616], [-3.038, -11.78, -0.616], [-1.519, -5.652, -0.616], [0.0, -11.78, -0.616], [-4.557, -9.376, 0.616], [-3.038, -3.248, 0.616], [-1.519, -9.376, 0.616], [0.0, -3.248, 0.616], [-4.557, -6.119, 1.156], [-3.038, -12.247, 1.156], [-1.519, -6.119, 1.156], [0.0, -12.247, 1.156], [-4.557, -0.985, 1.445], [-3.038, -7.113, 1.445], [-1.519, -0.985, 1.445], [0.0, -7.113, 1.445], [-4.557, -2.894, 1.775], [-3.038, -9.022, 1.775], [-1.519, -2.894, 1.775], [0.0, -9.022, 1.775], [-4.557, -4.785, 2.462], [-3.038, -10.913, 2.462], [-1.519, -4.785, 2.462], [0.0, -10.913, 2.462], [-4.557, -8.857, 3.178], [-3.038, -2.729, 3.178], [-1.519, -8.857, 3.178], [0.0, -2.729, 3.178], [-4.557, -10.747, 3.866], [-3.038, -4.619, 3.866], [-1.519, -10.747, 3.866], [0.0, -4.619, 3.866], [-4.557, -0.401, 4.196], [-3.038, -6.529, 4.196], [-1.519, -0.401, 4.196], [0.0, -6.529, 4.196], [-4.557, -7.522, 4.484], [-3.038, -1.394, 4.484], [-1.519, -7.522, 4.484], [0.0, -1.394, 4.484], [-4.557, -4.243, 5.054], [-3.036, -10.392, 5.059], [-1.52, -4.246, 5.052], [-0.001, -10.391, 5.061], [-4.559, -7.999, 6.274], [-3.036, -1.826, 6.292], [-1.52, -7.982, 6.278], [-0.002, -1.841, 6.286], [-1.517, -4.713, 6.798], [-3.037, -10.859, 6.805], [-6.073, -10.839, 6.814], [-4.559, -4.687, 6.807], [-6.072, -5.689, 7.185], [-4.558, -11.826, 7.211], [-3.043, -5.673, 7.207], [-1.515, -11.802, 7.262], [-3.039, -7.603, 7.384], [-1.518, -1.472, 7.406], [-6.076, -7.624, 7.398], [-4.559, -1.493, 7.41], [-1.526, -3.383, 8.151], [-3.024, -9.538, 8.162], [-4.544, -3.371, 8.169], [-0.022, -9.54, 8.183], [-4.532, -7.444, 8.79], [-1.526, -7.419, 8.812], [-0.043, -1.295, 8.845], [-3.006, -1.302, 8.875], [-4.501, -9.328, 9.515], [-0.05, -3.173, 9.521], [-1.559, -9.304, 9.533], [-2.987, -3.178, 9.555], [-6.025, -5.047, 9.952], [-4.607, -11.214, 10.013], [-4.52, -6.068, 10.006], [-1.461, -6.06, 10.048], [-3.004, -5.079, 10.083], [-0.062, -12.218, 10.113], [-3.123, -0.019, 10.175], [-1.597, -11.235, 10.347], [-6.052, -8.853, 10.612], [-4.571, -2.697, 10.634], [-3.017, -8.962, 10.744], [-1.519, -2.98, 10.815], [-4.644, -6.87, 11.702], [-1.19, -6.872, 11.756], [-6.064, -0.781, 11.812], [-3.36, -0.829, 11.936], [-5.935, -7.886, 11.953], [-4.75, -1.765, 11.974], [-2.911, -7.92, 12.658], [-1.382, -3.116, 13.028], [-5.177, -2.845, 13.102], [-1.762, -11.703, 13.255], [-5.477, -9.773, 13.366], [-3.008, -5.478, 14.871], [-3.065, -9.594, 14.958], [-2.998, -1.312, 15.072], [-0.73, -5.418, 15.03], [-0.741, -1.279, 15.257], [-0.801, -9.514, 15.334], [-4.895, -3.359, 15.301], [-4.95, -11.553, 15.571], [-4.974, -7.477, 15.537], [-1.87, -3.358, 17.019], [-1.892, -7.444, 17.026], [-1.902, -11.554, 17.142], [-3.846, -1.357, 17.324], [-3.806, -5.385, 17.199], [-3.853, -9.498, 17.281], [-0.051, -1.327, 17.646], [-0.02, -5.385, 17.408], [-0.054, -9.506, 17.664], [-4.782, -3.389, 19.18], [-4.776, -7.433, 19.172], [-4.759, -11.543, 19.23], [-2.328, -1.358, 19.215], [-2.258, -5.401, 19.143], [-2.337, -9.482, 19.193], [-0.035, -1.335, 20.803], [-0.028, -5.408, 20.824], [-0.046, -9.49, 20.79], [-3.827, -1.344, 21.163], [-3.815, -5.406, 21.068], [-3.824, -9.488, 21.132], [-1.885, -3.373, 21.308], [-1.891, -7.444, 21.287], [-1.896, -11.546, 21.314], [-4.914, -3.378, 22.968], [-4.911, -7.45, 22.933], [-4.929, -11.541, 22.962], [-0.785, -1.36, 23.164], [-0.728, -5.4, 23.153], [-0.818, -9.482, 23.127], [-3.092, -1.352, 23.557], [-3.026, -5.394, 23.352], [-3.105, -9.494, 23.607], [-1.679, -3.427, 25.152], [-1.71, -7.351, 25.036], [-1.65, -11.598, 25.062], [-5.44, -1.348, 25.17], [-5.085, -5.448, 25.185], [-5.51, -9.468, 25.076]]}, "structure_relaxed_in_r2scan": {"lattice_angstrom": [[-6.077, 0.0, 0.0], [0.0, -12.256, 0.0], [-1.773, 2.82, 42.247]], "species": ["Si", "Si", "Si", "Si", "Si", "Si", "Er", "Er", "Er", "O", "Si", "O", "Er", "Si", "Er", "Er", "Si", "O", "O", "O", "O", "O", "O", "O", "O", "O", "Ga", "Ga", "O", "Ga", "O", "Ga", "O", "Ga", "Ga", "Ga", "Ga", "O", "O", "O", "O", "O", "O", "O", "O", "Ga", "Ga", "Ga", "Ga", "O", "O", "O", "O", "Ga", "Ga", "Ga", "Ga", "O", "O", "O", "O", "O", "O", "O", "O", "Ga", "Ga", "Ga", "Ga", "O", "O", "O", "O", "Ga", "Ga", "Ga", "Ga", "O", "O", "O", "O", "O", "O", "O", "O", "Ga", "Ga", "Ga", "Ga", "O", "O", "O", "O", "Ga", "Ga", "Ga", "Ga", "O", "O", "O", "O", "O", "O", "O", "O", "Ga", "Ga", "Ga", "Ga", "O", "O", "O", "O", "Ga", "Ga", "Ga", "Ga", "O", "O", "O", "O", "O", "O", "O", "O", "Ga", "Ga", "Ga", "Ga", "O", "O", "O", "O", "Ga", "Ga", "Ga", "Ga", "O", "O", "O", "O", "O", "O", "O", "O", "Ga", "Ga", "Ga", "Ga", "O", "O", "O", "O", "Ga", "Ga", "Ga", "Ga", "O", "O", "O", "O", "O", "O", "O", "O", "Ga", "Ga", "Ga", "Ga", "O", "O", "Ga", "Ga", "O", "Ga", "Ga", "O", "O", "O", "O", "O", "O", "O", "O", "O", "Si", "Si", "Er", "Er", "O", "Er", "Ga", "Si", "Si", "Si", "Si", "Si", "Si", "Er", "Er", "Er", "Er", "Er", "Er", "Si", "Si", "Si", "Si", "Si", "Si", "Er", "Er", "Er", "Si", "Si", "Si", "Si", "Si", "Si", "Si", "Si", "Si", "Er", "Er", "Er", "Er", "Er", "Er", "Si", "Si", "Si", "Si", "Si", "Si", "Er", "Er", "Er", "Si", "Si", "Si"], "cartesian_positions_angstrom": [[-1.367, -12.234, -16.267], [-1.348, -4.15, -16.048], [-1.281, -8.312, -15.59], [-5.228, -0.054, -15.565], [-5.041, -8.336, -15.386], [-5.128, -4.068, -15.167], [-3.114, -6.213, -15.151], [-3.021, -1.971, -15.298], [-3.175, -10.409, -15.244], [-4.477, -12.077, -14.039], [-1.071, -4.802, -13.749], [-1.565, -1.494, -13.543], [-0.056, -7.316, -12.989], [-1.536, -2.864, -12.679], [-6.011, -0.337, -12.47], [-4.606, -4.404, -12.255], [-3.174, -7.072, -12.205], [-2.964, -2.808, -11.811], [-1.801, -8.007, -11.784], [-4.416, -8.146, -11.759], [-0.108, -2.507, -11.743], [-5.957, -5.902, -10.846], [-3.121, -5.955, -10.854], [-1.39, -12.198, -10.816], [-4.663, -12.251, -10.778], [-0.037, -9.908, -10.119], [-1.579, -8.94, -10.175], [-4.554, -8.98, -10.123], [-3.049, -10.012, -10.003], [-3.01, -2.847, -9.96], [-4.565, -3.837, -9.955], [-0.03, -2.838, -9.895], [-1.517, -3.874, -9.742], [-3.02, -11.93, -9.873], [-1.448, -5.769, -9.692], [-6.083, -11.798, -9.494], [-4.587, -5.786, -9.457], [-1.527, -7.562, -8.912], [-3.029, -1.404, -8.865], [-4.555, -7.635, -8.835], [-6.084, -1.453, -8.755], [-3.074, -5.543, -8.162], [-1.493, -11.638, -8.149], [-4.604, -11.628, -8.146], [-6.068, -5.545, -8.128], [-3.039, -7.404, -7.416], [-4.563, -1.211, -7.399], [-0.006, -7.414, -7.399], [-1.522, -1.218, -7.389], [-4.557, -3.183, -7.19], [-0.01, -9.32, -7.186], [-3.035, -9.317, -7.169], [-1.532, -3.172, -7.112], [-3.045, -4.2, -6.825], [-1.525, -10.323, -6.83], [-4.559, -10.309, -6.83], [-0.006, -4.176, -6.812], [-4.559, -7.063, -6.268], [-3.046, -0.898, -6.265], [-1.525, -7.055, -6.278], [-0.001, -0.9, -6.244], [-4.558, -10.742, -5.045], [-3.042, -4.636, -5.044], [-1.52, -10.748, -5.044], [0.002, -4.632, -5.04], [-4.557, -7.505, -4.484], [-3.038, -1.377, -4.484], [-1.519, -7.505, -4.484], [0.0, -1.377, -4.484], [-4.557, -2.371, -4.196], [-3.038, -8.498, -4.196], [-1.519, -2.371, -4.196], [0.0, -8.498, -4.196], [-4.557, -4.28, -3.866], [-3.038, -10.408, -3.866], [-1.519, -4.28, -3.866], [0.0, -10.408, -3.866], [-4.557, -6.171, -3.178], [-3.038, -0.043, -3.178], [-1.519, -6.171, -3.178], [0.0, -0.043, -3.178], [-4.557, -10.242, -2.462], [-3.038, -4.115, -2.462], [-1.519, -10.242, -2.462], [0.0, -4.115, -2.462], [-4.557, -12.133, -1.775], [-3.038, -6.005, -1.775], [-1.519, -12.133, -1.775], [0.0, -6.005, -1.775], [-4.557, -1.787, -1.445], [-3.038, -7.915, -1.445], [-1.519, -1.787, -1.445], [0.0, -7.915, -1.445], [-4.557, -8.908, -1.156], [-3.038, -2.78, -1.156], [-1.519, -8.908, -1.156], [0.0, -2.78, -1.156], [-4.557, -5.652, -0.616], [-3.038, -11.78, -0.616], [-1.519, -5.652, -0.616], [0.0, -11.78, -0.616], [-4.557, -9.376, 0.616], [-3.038, -3.248, 0.616], [-1.519, -9.376, 0.616], [0.0, -3.248, 0.616], [-4.557, -6.119, 1.156], [-3.038, -12.247, 1.156], [-1.519, -6.119, 1.156], [0.0, -12.247, 1.156], [-4.557, -0.985, 1.445], [-3.038, -7.113, 1.445], [-1.519, -0.985, 1.445], [0.0, -7.113, 1.445], [-4.557, -2.894, 1.775], [-3.038, -9.022, 1.775], [-1.519, -2.894, 1.775], [0.0, -9.022, 1.775], [-4.557, -4.785, 2.462], [-3.038, -10.913, 2.462], [-1.519, -4.785, 2.462], [0.0, -10.913, 2.462], [-4.557, -8.857, 3.178], [-3.038, -2.729, 3.178], [-1.519, -8.857, 3.178], [0.0, -2.729, 3.178], [-4.557, -10.747, 3.866], [-3.038, -4.619, 3.866], [-1.519, -10.747, 3.866], [0.0, -4.619, 3.866], [-4.557, -0.401, 4.196], [-3.038, -6.529, 4.196], [-1.519, -0.401, 4.196], [0.0, -6.529, 4.196], [-4.557, -7.522, 4.484], [-3.038, -1.394, 4.484], [-1.519, -7.522, 4.484], [0.0, -1.394, 4.484], [-4.558, -4.256, 5.037], [-3.037, -10.405, 5.038], [-1.521, -4.257, 5.035], [-0.002, -10.405, 5.039], [-4.562, -7.993, 6.258], [-3.04, -1.834, 6.28], [-1.524, -7.976, 6.262], [-0.006, -1.847, 6.275], [-1.522, -4.703, 6.812], [-3.044, -10.858, 6.809], [-6.078, -10.844, 6.815], [-4.566, -4.68, 6.822], [-6.078, -5.692, 7.126], [-4.563, -11.844, 7.148], [-3.048, -5.676, 7.143], [-1.521, -11.819, 7.2], [-3.042, -7.601, 7.401], [-1.525, -1.488, 7.43], [-6.082, -7.622, 7.414], [-4.564, -1.51, 7.439], [-1.535, -3.384, 8.159], [-3.032, -9.528, 8.13], [-4.558, -3.372, 8.173], [-0.03, -9.529, 8.144], [-4.542, -7.429, 8.766], [-1.539, -7.408, 8.794], [-0.052, -1.301, 8.838], [-3.018, -1.309, 8.868], [-4.514, -9.323, 9.519], [-0.069, -3.186, 9.575], [-1.569, -9.308, 9.544], [-2.991, -3.188, 9.613], [-6.05, -5.078, 9.926], [-4.613, -11.219, 9.938], [-4.552, -6.106, 10.071], [-1.491, -6.084, 10.106], [-3.038, -5.104, 10.05], [-0.063, -12.214, 10.127], [-3.131, -0.011, 10.186], [-1.603, -11.237, 10.251], [-6.065, -8.846, 10.56], [-4.582, -2.684, 10.649], [-3.04, -8.97, 10.701], [-1.524, -3.005, 10.853], [-4.69, -6.946, 11.716], [-1.266, -6.947, 11.761], [-6.071, -0.766, 11.806], [-3.372, -0.788, 11.922], [-6.001, -7.961, 11.991], [-4.751, -1.741, 11.999], [-2.962, -8.051, 12.675], [-1.332, -3.13, 13.125], [-5.172, -2.818, 13.124], [-1.722, -11.76, 13.304], [-5.583, -9.799, 13.372], [-2.959, -5.458, 14.88], [-2.979, -9.586, 15.051], [-2.95, -1.322, 15.102], [-0.67, -5.392, 15.072], [-0.684, -1.284, 15.303], [-0.746, -9.5, 15.423], [-4.847, -3.342, 15.31], [-4.924, -11.527, 15.652], [-4.94, -7.475, 15.593], [-1.835, -3.347, 17.037], [-1.86, -7.412, 16.994], [-1.864, -11.565, 17.117], [-3.832, -1.352, 17.314], [-3.789, -5.367, 17.184], [-3.817, -9.484, 17.29], [-0.027, -1.32, 17.734], [0.016, -5.367, 17.49], [-0.022, -9.502, 17.715], [-4.699, -3.387, 19.156], [-4.69, -7.409, 19.152], [-4.676, -11.538, 19.211], [-2.375, -1.325, 19.195], [-2.381, -5.403, 19.134], [-2.358, -9.474, 19.157], [-0.014, -1.329, 20.657], [-0.006, -5.4, 20.687], [0.004, -9.481, 20.679], [-3.814, -1.338, 21.111], [-3.801, -5.394, 21.087], [-3.784, -9.486, 21.083], [-1.877, -3.369, 21.233], [-1.877, -7.433, 21.227], [-1.871, -11.538, 21.251], [-4.919, -3.369, 22.849], [-4.909, -7.439, 22.806], [-4.9, -11.544, 22.848], [-0.767, -1.345, 22.998], [-0.762, -5.393, 22.972], [-0.787, -9.478, 22.962], [-3.052, -1.355, 23.418], [-3.051, -5.386, 23.364], [-3.064, -9.486, 23.444], [-1.635, -3.406, 24.976], [-1.636, -7.382, 24.858], [-1.601, -11.568, 24.892], [-5.455, -1.36, 24.983], [-5.332, -5.421, 24.941], [-5.48, -9.472, 24.884]]}}], "notes_on_the_results": {"notes": ["in cell 1 one or more of the contact's atoms have at least four O neighbours, as in their oxide, which the mixed layer's thickness can miss; the barrier is that of this reacted interface", "in cell 1 the two interfaces together hold much more O than the semiconductor's formula gives, as the search could add and remove atoms; a real contact with less O to draw on could have another barrier", "at electron barriers under 0.31 eV the Fermi level is inside r²SCAN's own conduction band, whose electrons may hold the barrier up", "in its cell the two crystals have mixed, so the interface isn't abrupt: the barrier there is that of the mixed layer found, and not of the contact's own crystal and face, and the interface energy includes the heat of that reaction, as far as this thin cell and short search let it go", "the search could add or remove atoms at the chemical potentials given, as if from a reservoir, and the interface energy includes what that gained; had the two crystals been their only source, with pure elements left over, the same cells would give −0.38 J/m², or less if those elements reacted in turn", "the valence edge is the highest level on the k-mesh, without spin–orbit coupling, so the gap and the hole barrier may be a little over this method's converged values"]}, "run_times": ["structure search with the learned potential PET-MAD (240 atoms): 1,102 s on 16 vCPUs (AMD EPYC).", "r²SCAN relaxation in our DFT code (240 atoms): 437 s on 16 vCPUs (AMD EPYC).", "r²SCAN single point in our DFT code (240 atoms): 831 s on 16 vCPUs (AMD EPYC)."]}